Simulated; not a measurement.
{"material": "amorphous Ba₀.₉Ti₀.₁O₁.₁ on GaN", "family": "amorphous insulators on GaN and silicon carbide", "design": {"channel": "GaN", "host": "Ba", "guest": "Ti", "share": 0.1, "nitrogen": 0}, "what": "one periodic stack of amorphous Ba₀.₉Ti₀.₁O₁.₁ and GaN(0001), with two interfaces", "formula": "Ba41Ga120Ti5H18N120O60", "method": "Quenched from the melt with the learned potential PET-MAD, and partly relaxed in r²SCAN with the channel's inner planes held. The barriers use this stack's line-up, HSE06 edges for the channel, and dielectric-dependent PBE0 edges for the vibrating glass. The channel is two mirrored halves, whose backs are capped with hydrogen and face each other across a gap.", "check_against_measurements": {"summary": "Barriers for holes were compared with 18 photoemission values from three groups, mostly of simple oxides on GaN. A change of insulator within one group's values was 0.63 eV off, against 1.03 eV for predicting no change, but among the metal oxides alone it was hardly better than predicting no change. Barriers for electrons failed the same check (1.6 eV off, no better than no change), and oxynitrides, the interface's own dipole and the other properties are unchecked.", "properties": {"barrier for holes": {"bar": "missed, with an error in a change of 0.63 eV, where 0.5 was allowed and predicting no change gives 1.03", "least_change_taken_as_resolved": "0.65 eV"}}, "failed": {"barrier for electrons": "an error in a change of 1.63 eV, against a bar of 0.50 and 1.60 for predicting no change"}}, "known_limit": "Against 12 measured cases on GaN and SiC, ten of this method's conduction edges were within about 0.8 eV, as often high as low. MgO's was about 3 eV too low, and that of an oxide of Al and Ti 1.5 eV too high. So a change in the barrier for electrons between insulators was no better than predicting none.", "caveats": ["By our own rule, a cell is partly crystallised if its cations' strongest Bragg peak is over half a perfect crystal's. Glassy ones have 0.15 to 0.4 of it, and some lie between.", "The hybrid's gaps of these glasses can miss those of real films by about 2 eV either way. Silica's is 9.9 eV against a measured 8.9 (Afanas'ev and Stesmans, 2000), and MgO's barriers on GaN are 2.3 eV for holes and 0.1 for electrons, against a measured 1.2 and 2.8 (Supardan and colleagues, 2019)."], "quench_ps": 13.8, "partly_crystallised": false, "strongest_bragg_peak_of_the_cations": 0.323, "barriers_ev": {"electrons": 1.246, "holes": -0.236}, "r2scan_gap_at_one_k_point_ev": 0.934, "largest_force_left_ev_angstrom": 0.326, "structure_from_learned_potential": {"lattice_angstrom": [[9.567, 5.524, 0.0], [-9.567, 5.524, 0.0], [0.0, 0.0, 53.803]], "sites_fractional": [["Ga", 0.018, 0.499, 0.5203], ["Ga", 0.159, 0.8352, 0.5224], ["Ga", 0.993, 0.007, 0.5253], ["Ga", 0.1708, 0.3525, 0.5204], ["Ga", 0.3169, 0.6534, 0.518], ["Ga", 0.3306, 0.1701, 0.5147], ["Ga", 0.4926, 0.4927, 0.5235], ["Ga", 0.6559, 0.829, 0.5245], ["Ga", 0.4998, 0.0056, 0.5235], ["Ga", 0.6729, 0.3335, 0.5146], ["Ga", 0.8312, 0.6672, 0.526], ["Ga", 0.8341, 0.1751, 0.5225], ["N", 0.1629, 0.6743, 0.5076], ["N", 0.3305, 0.002, 0.5099], ["N", 0.1649, 0.1758, 0.5111], ["N", 0.3398, 0.5022, 0.5073], ["N", 0.4883, 0.8304, 0.5112], ["N", 0.5042, 0.3339, 0.509], ["N", 0.6621, 0.662, 0.5119], ["N", 0.824, 0.0002, 0.5115], ["N", 0.6643, 0.1636, 0.5085], ["N", 0.8429, 0.5026, 0.5117], ["N", 0.9922, 0.8379, 0.5113], ["N", 0.9992, 0.3294, 0.5074], ["Ga", 0.1663, 0.6683, 0.4721], ["Ga", 0.3332, 0.9976, 0.473], ["Ga", 0.1629, 0.1668, 0.4731], ["Ga", 0.3345, 0.5, 0.4719], ["Ga", 0.4997, 0.8333, 0.474], ["Ga", 0.5006, 0.3354, 0.4717], ["Ga", 0.6665, 0.6668, 0.4749], ["Ga", 0.8318, 0.9995, 0.4746], ["Ga", 0.6666, 0.1639, 0.4723], ["Ga", 0.8374, 0.504, 0.4732], ["Ga", 0.9983, 0.8341, 0.4746], ["Ga", 0.9991, 0.3322, 0.4721], ["N", 0.0, 0.5, 0.4613], ["N", 0.1667, 0.8333, 0.4613], ["N", 0.0, 0.0, 0.4613], ["N", 0.1667, 0.3333, 0.4613], ["N", 0.3333, 0.6667, 0.4613], ["N", 0.3333, 0.1667, 0.4613], ["N", 0.5, 0.5, 0.4613], ["N", 0.6667, 0.8333, 0.4613], ["N", 0.5, 0.0, 0.4613], ["N", 0.6667, 0.3333, 0.4613], ["N", 0.8333, 0.6667, 0.4613], ["N", 0.8333, 0.1667, 0.4613], ["Ga", 0.0, 0.5, 0.4249], ["Ga", 0.1667, 0.8333, 0.4249], ["Ga", 0.0, 0.0, 0.4249], ["Ga", 0.1667, 0.3333, 0.4249], ["Ga", 0.3333, 0.6667, 0.4249], ["Ga", 0.3333, 0.1667, 0.4249], ["Ga", 0.5, 0.5, 0.4249], ["Ga", 0.6667, 0.8333, 0.4249], ["Ga", 0.5, 0.0, 0.4249], ["Ga", 0.6667, 0.3333, 0.4249], ["Ga", 0.8333, 0.6667, 0.4249], ["Ga", 0.8333, 0.1667, 0.4249], ["N", 0.1667, 0.6667, 0.413], ["N", 0.3333, 1.0, 0.413], ["N", 0.1667, 0.1667, 0.413], ["N", 0.3333, 0.5, 0.413], ["N", 0.5, 0.8333, 0.413], ["N", 0.5, 0.3333, 0.413], ["N", 0.6667, 0.6667, 0.413], ["N", 0.8333, 1.0, 0.413], ["N", 0.6667, 0.1667, 0.413], ["N", 0.8333, 0.5, 0.413], ["N", 0.0, 0.8333, 0.413], ["N", 1.0, 0.3333, 0.413], ["Ga", 0.1667, 0.6667, 0.3767], ["Ga", 0.3333, 1.0, 0.3767], ["Ga", 0.1667, 0.1667, 0.3767], ["Ga", 0.3333, 0.5, 0.3767], ["Ga", 0.5, 0.8333, 0.3767], ["Ga", 0.5, 0.3333, 0.3767], ["Ga", 0.6667, 0.6667, 0.3767], ["Ga", 0.8333, 1.0, 0.3767], ["Ga", 0.6667, 0.1667, 0.3767], ["Ga", 0.8333, 0.5, 0.3767], ["Ga", 0.0, 0.8333, 0.3767], ["Ga", 1.0, 0.3333, 0.3767], ["N", 0.0, 0.5, 0.3648], ["N", 0.1667, 0.8333, 0.3648], ["N", 0.0, 0.0, 0.3648], ["N", 0.1667, 0.3333, 0.3648], ["N", 0.3333, 0.6667, 0.3648], ["N", 0.3333, 0.1667, 0.3648], ["N", 0.5, 0.5, 0.3648], ["N", 0.6667, 0.8333, 0.3648], ["N", 0.5, 0.0, 0.3648], ["N", 0.6667, 0.3333, 0.3648], ["N", 0.8333, 0.6667, 0.3648], ["N", 0.8333, 0.1667, 0.3648], ["Ga", 0.0, 0.5, 0.3284], ["Ga", 0.1667, 0.8333, 0.3284], ["Ga", 0.0, 0.0, 0.3284], ["Ga", 0.1667, 0.3333, 0.3284], ["Ga", 0.3333, 0.6667, 0.3284], ["Ga", 0.3333, 0.1667, 0.3284], ["Ga", 0.5, 0.5, 0.3284], ["Ga", 0.6667, 0.8333, 0.3284], ["Ga", 0.5, 0.0, 0.3284], ["Ga", 0.6667, 0.3333, 0.3284], ["Ga", 0.8333, 0.6667, 0.3284], ["Ga", 0.8333, 0.1667, 0.3284], ["N", 0.1667, 0.6667, 0.3165], ["N", 0.3333, 1.0, 0.3165], ["N", 0.1667, 0.1667, 0.3165], ["N", 0.3333, 0.5, 0.3165], ["N", 0.5, 0.8333, 0.3165], ["N", 0.5, 0.3333, 0.3165], ["N", 0.6667, 0.6667, 0.3165], ["N", 0.8333, 1.0, 0.3165], ["N", 0.6667, 0.1667, 0.3165], ["N", 0.8333, 0.5, 0.3165], ["N", 0.0, 0.8333, 0.3165], ["N", 1.0, 0.3333, 0.3165], ["H", 0.3333, 1.0, 0.2975], ["H", 0.1667, 0.1667, 0.2975], ["H", 0.3333, 0.5, 0.2975], ["H", 0.5, 0.8333, 0.2975], ["H", 0.6667, 0.6667, 0.2975], ["H", 0.6667, 0.1667, 0.2975], ["H", 0.8333, 0.5, 0.2975], ["H", 0.0, 0.8333, 0.2975], ["H", 1.0, 0.3333, 0.2975], ["Ga", 0.0192, 0.5013, 0.003], ["Ga", 0.161, 0.8257, 0.998], ["Ga", 0.0019, 0.0083, 0.9985], ["Ga", 0.1682, 0.353, 0.002], ["Ga", 0.3182, 0.6515, 0.0037], ["Ga", 0.3324, 0.1698, 0.0065], ["Ga", 0.4929, 0.4949, 0.9991], ["Ga", 0.662, 0.831, 0.9956], ["Ga", 0.4939, 0.0021, 0.9989], ["Ga", 0.6717, 0.3408, 0.9969], ["Ga", 0.8356, 0.6678, 0.0061], ["Ga", 0.8286, 0.1688, 0.9964], ["N", 0.1674, 0.6738, 0.0149], ["N", 0.3235, 0.9969, 0.0117], ["N", 0.1679, 0.1786, 0.0115], ["N", 0.3389, 0.5011, 0.0151], ["N", 0.4926, 0.8286, 0.0096], ["N", 0.5041, 0.3346, 0.0118], ["N", 0.6647, 0.6643, 0.0105], ["N", 0.8281, 0.9993, 0.0096], ["N", 0.6633, 0.1695, 0.0104], ["N", 0.8438, 0.5024, 0.0109], ["N", 0.0011, 0.8388, 0.0113], ["N", 0.9905, 0.3239, 0.0134], ["Ga", 0.1668, 0.6681, 0.05], ["Ga", 0.3324, 0.9975, 0.0485], ["Ga", 0.1651, 0.168, 0.0488], ["Ga", 0.3341, 0.4997, 0.0501], ["Ga", 0.5001, 0.8333, 0.0473], ["Ga", 0.5028, 0.3354, 0.0486], ["Ga", 0.6644, 0.6672, 0.0481], ["Ga", 0.8319, 0.0003, 0.0466], ["Ga", 0.6672, 0.1674, 0.047], ["Ga", 0.8341, 0.4981, 0.0486], ["Ga", 0.0026, 0.8361, 0.0484], ["Ga", 0.9976, 0.3305, 0.0491], ["N", 0.0, 0.5, 0.0602], ["N", 0.1667, 0.8333, 0.0602], ["N", 0.0, 0.0, 0.0602], ["N", 0.1667, 0.3333, 0.0602], ["N", 0.3333, 0.6667, 0.0602], ["N", 0.3333, 0.1667, 0.0602], ["N", 0.5, 0.5, 0.0602], ["N", 0.6667, 0.8333, 0.0602], ["N", 0.5, 0.0, 0.0602], ["N", 0.6667, 0.3333, 0.0602], ["N", 0.8333, 0.6667, 0.0602], ["N", 0.8333, 0.1667, 0.0602], ["Ga", 0.0, 0.5, 0.0965], ["Ga", 0.1667, 0.8333, 0.0965], ["Ga", 0.0, 0.0, 0.0965], ["Ga", 0.1667, 0.3333, 0.0965], ["Ga", 0.3333, 0.6667, 0.0965], ["Ga", 0.3333, 0.1667, 0.0965], ["Ga", 0.5, 0.5, 0.0965], ["Ga", 0.6667, 0.8333, 0.0965], ["Ga", 0.5, 0.0, 0.0965], ["Ga", 0.6667, 0.3333, 0.0965], ["Ga", 0.8333, 0.6667, 0.0965], ["Ga", 0.8333, 0.1667, 0.0965], ["N", 0.1667, 0.6667, 0.1084], ["N", 0.3333, 1.0, 0.1084], ["N", 0.1667, 0.1667, 0.1084], ["N", 0.3333, 0.5, 0.1084], ["N", 0.5, 0.8333, 0.1084], ["N", 0.5, 0.3333, 0.1084], ["N", 0.6667, 0.6667, 0.1084], ["N", 0.8333, 1.0, 0.1084], ["N", 0.6667, 0.1667, 0.1084], ["N", 0.8333, 0.5, 0.1084], ["N", 0.0, 0.8333, 0.1084], ["N", 1.0, 0.3333, 0.1084], ["Ga", 0.1667, 0.6667, 0.1448], ["Ga", 0.3333, 1.0, 0.1448], ["Ga", 0.1667, 0.1667, 0.1448], ["Ga", 0.3333, 0.5, 0.1448], ["Ga", 0.5, 0.8333, 0.1448], ["Ga", 0.5, 0.3333, 0.1448], ["Ga", 0.6667, 0.6667, 0.1448], ["Ga", 0.8333, 1.0, 0.1448], ["Ga", 0.6667, 0.1667, 0.1448], ["Ga", 0.8333, 0.5, 0.1448], ["Ga", 0.0, 0.8333, 0.1448], ["Ga", 1.0, 0.3333, 0.1448], ["N", 0.0, 0.5, 0.1567], ["N", 0.1667, 0.8333, 0.1567], ["N", 0.0, 0.0, 0.1567], ["N", 0.1667, 0.3333, 0.1567], ["N", 0.3333, 0.6667, 0.1567], ["N", 0.3333, 0.1667, 0.1567], ["N", 0.5, 0.5, 0.1567], ["N", 0.6667, 0.8333, 0.1567], ["N", 0.5, 0.0, 0.1567], ["N", 0.6667, 0.3333, 0.1567], ["N", 0.8333, 0.6667, 0.1567], ["N", 0.8333, 0.1667, 0.1567], ["Ga", 0.0, 0.5, 0.1931], ["Ga", 0.1667, 0.8333, 0.1931], ["Ga", 0.0, 0.0, 0.1931], ["Ga", 0.1667, 0.3333, 0.1931], ["Ga", 0.3333, 0.6667, 0.1931], ["Ga", 0.3333, 0.1667, 0.1931], ["Ga", 0.5, 0.5, 0.1931], ["Ga", 0.6667, 0.8333, 0.1931], ["Ga", 0.5, 0.0, 0.1931], ["Ga", 0.6667, 0.3333, 0.1931], ["Ga", 0.8333, 0.6667, 0.1931], ["Ga", 0.8333, 0.1667, 0.1931], ["N", 0.1667, 0.6667, 0.205], ["N", 0.3333, 1.0, 0.205], ["N", 0.1667, 0.1667, 0.205], ["N", 0.3333, 0.5, 0.205], ["N", 0.5, 0.8333, 0.205], ["N", 0.5, 0.3333, 0.205], ["N", 0.6667, 0.6667, 0.205], ["N", 0.8333, 1.0, 0.205], ["N", 0.6667, 0.1667, 0.205], ["N", 0.8333, 0.5, 0.205], ["N", 0.0, 0.8333, 0.205], ["N", 1.0, 0.3333, 0.205], ["H", 0.3333, 1.0, 0.2239], ["H", 0.1667, 0.1667, 0.2239], ["H", 0.3333, 0.5, 0.2239], ["H", 0.5, 0.8333, 0.2239], ["H", 0.6667, 0.6667, 0.2239], ["H", 0.6667, 0.1667, 0.2239], ["H", 0.8333, 0.5, 0.2239], ["H", 0.0, 0.8333, 0.2239], ["H", 1.0, 0.3333, 0.2239], ["Ba", 0.509, 0.0544, 0.7486], ["Ti", 0.3228, 0.9411, 0.882], ["O", 0.3136, 0.3792, 0.8494], ["Ba", 0.7243, 0.8299, 0.6508], ["O", 0.3627, 0.8313, 0.8634], ["O", 0.1419, 0.7854, 0.6628], ["O", 0.4286, 0.2576, 0.7607], ["O", 0.4372, 0.4691, 0.9674], ["O", 0.4193, 0.0675, 0.7013], ["O", 0.2754, 0.965, 0.6087], ["Ba", 0.2645, 0.7617, 0.8196], ["Ba", 0.3494, 0.7976, 0.5745], ["O", 0.4253, 0.3653, 0.615], ["O", 0.0165, 0.7121, 0.808], ["Ba", 0.7081, 0.5051, 0.7027], ["O", 0.7895, 0.9731, 0.8062], ["Ba", 0.811, 0.7658, 0.818], ["Ba", 0.2088, 0.4027, 0.5894], ["O", 0.5164, 0.0384, 0.5569], ["O", 0.7977, 0.0664, 0.686], ["O", 0.8486, 0.251, 0.5534], ["O", 0.4228, 0.4208, 0.5543], ["Ba", 0.2548, 0.0704, 0.7871], ["O", 0.3767, 0.6335, 0.6051], ["Ba", 0.3743, 0.8062, 0.6374], ["Ba", 0.2852, 0.1908, 0.7161], ["O", 0.4258, 0.9803, 0.7981], ["O", 0.8859, 0.5526, 0.8987], ["O", 0.8477, 0.3866, 0.6789], ["Ba", 0.0097, 0.868, 0.5856], ["O", 0.8171, 0.6378, 0.5595], ["O", 0.1046, 0.1399, 0.9096], ["Ba", 0.6522, 0.1286, 0.8195], ["O", 0.992, 0.0863, 0.726], ["O", 0.7047, 0.956, 0.7383], ["Ba", 0.374, 0.4591, 0.6609], ["O", 0.1169, 0.4095, 0.7483], ["O", 0.3531, 0.583, 0.8062], ["Ba", 0.931, 0.1745, 0.7715], ["O", 0.8935, 0.7968, 0.9198], ["Ba", 0.2485, 0.3651, 0.935], ["O", 0.9636, 0.9886, 0.6268], ["Ba", 0.0156, 0.3292, 0.7049], ["O", 0.1789, 0.2768, 0.7999], ["Ba", 0.5713, 0.8178, 0.7802], ["Ba", 0.3901, 0.7711, 0.945], ["Ba", 0.5368, 0.3929, 0.8653], ["O", 0.6687, 0.6584, 0.7779], ["O", 0.3561, 0.7632, 0.7447], ["Ba", 0.5009, 0.7084, 0.7145], ["O", 0.4641, 0.4951, 0.9054], ["O", 0.3973, 0.9596, 0.9126], ["Ba", 0.8686, 0.0153, 0.9359], ["O", 0.0138, 0.4165, 0.6135], ["O", 0.0438, 0.0352, 0.966], ["Ba", 0.3559, 0.4518, 0.7625], ["O", 0.9977, 0.0406, 0.5584], ["O", 0.6494, 0.8156, 0.9618], ["O", 0.5519, 0.3517, 0.6616], ["O", 0.1463, 0.2701, 0.6719], ["Ba", 0.2243, 0.8268, 0.7082], ["Ba", 0.9943, 0.5245, 0.9402], ["Ba", 0.6472, 0.5875, 0.9386], ["Ti", 0.9271, 0.7289, 0.8917], ["Ba", 0.6207, 0.152, 0.6685], ["O", 0.1716, 0.9374, 0.7471], ["O", 0.6518, 0.3055, 0.6112], ["Ba", 0.6237, 0.1826, 0.9381], ["O", 0.7202, 0.5915, 0.6278], ["Ba", 0.3223, 0.5831, 0.879], ["O", 0.6879, 0.3813, 0.8294], ["Ba", 0.1829, 0.0214, 0.6472], ["O", 0.1094, 0.4566, 0.8366], ["Ba", 0.9052, 0.8059, 0.75], ["O", 0.7287, 0.215, 0.7771], ["O", 0.3737, 0.1134, 0.8696], ["Ba", 0.6858, 0.4253, 0.7777], ["O", 0.4665, 0.0082, 0.966], ["Ba", 0.5893, 0.6126, 0.5842], ["O", 0.1373, 0.7631, 0.9659], ["O", 0.622, 0.8173, 0.5579], ["Ba", 0.102, 0.615, 0.7623], ["Ba", 0.863, 0.4381, 0.5804], ["O", 0.8379, 0.2008, 0.9627], ["O", 0.8227, 0.713, 0.8652], ["Ba", 0.1371, 0.1168, 0.8674], ["Ba", 0.9523, 0.5615, 0.6453], ["O", 0.7848, 0.8007, 0.7039], ["Ti", 0.5908, 0.4031, 0.6294], ["O", 0.1241, 0.8581, 0.8856], ["Ba", 0.4187, 0.1686, 0.5828], ["O", 0.1715, 0.5083, 0.5437], ["O", 0.4522, 0.4594, 0.7122], ["O", 0.6498, 0.9869, 0.63], ["O", 0.1672, 0.5013, 0.9795], ["Ba", 0.7491, 0.0397, 0.5825], ["Ba", 0.9223, 0.5281, 0.8438], ["Ti", 0.2356, 0.4184, 0.8222], ["O", 0.2048, 0.5593, 0.9194], ["O", 0.8782, 0.5776, 0.7403], ["O", 0.1608, 0.8221, 0.5556], ["Ba", 0.1677, 0.9627, 0.9353], ["Ba", 0.94, 0.1945, 0.6422], ["O", 0.6881, 0.3911, 0.9642], ["Ti", 0.8221, 0.979, 0.7123], ["O", 0.4574, 0.7155, 0.6709]]}, "structure_after_r2scan": {"lattice_angstrom": [[9.567, 5.524, 0.0], [-9.567, 5.524, 0.0], [0.0, 0.0, 53.803]], "sites_fractional": [["Ga", 0.015, 0.494, 0.5213], ["Ga", 0.1517, 0.8214, 0.5226], ["Ga", 0.0062, 0.0155, 0.5245], ["Ga", 0.1731, 0.349, 0.5203], ["Ga", 0.3178, 0.6487, 0.5193], ["Ga", 0.3364, 0.1684, 0.5147], ["Ga", 0.4984, 0.4935, 0.5237], ["Ga", 0.6639, 0.8365, 0.5257], ["Ga", 0.497, 0.0012, 0.5231], ["Ga", 0.691, 0.3267, 0.5211], ["Ga", 0.8302, 0.6673, 0.5248], ["Ga", 0.8324, 0.1765, 0.5207], ["N", 0.1648, 0.6677, 0.5076], ["N", 0.3246, 0.9936, 0.5103], ["N", 0.1737, 0.1785, 0.5093], ["N", 0.3425, 0.4998, 0.5075], ["N", 0.4903, 0.8276, 0.512], ["N", 0.5151, 0.3313, 0.5113], ["N", 0.6629, 0.6666, 0.5116], ["N", 0.8329, 0.005, 0.5118], ["N", 0.66, 0.1551, 0.5074], ["N", 0.8448, 0.5046, 0.511], ["N", 0.9944, 0.8394, 0.5112], ["N", 0.0021, 0.3278, 0.5072], ["Ga", 0.1662, 0.667, 0.4724], ["Ga", 0.3321, 0.9961, 0.4733], ["Ga", 0.1646, 0.1676, 0.4729], ["Ga", 0.3349, 0.5001, 0.4723], ["Ga", 0.4995, 0.8325, 0.4747], ["Ga", 0.5046, 0.3362, 0.4735], ["Ga", 0.6664, 0.6676, 0.4751], ["Ga", 0.8328, 0.0003, 0.4748], ["Ga", 0.6656, 0.165, 0.4723], ["Ga", 0.836, 0.5025, 0.4741], ["Ga", 0.9984, 0.834, 0.4747], ["Ga", 0.9999, 0.3327, 0.4721], ["N", 0.0, 0.5, 0.4613], ["N", 0.1667, 0.8333, 0.4613], ["N", 0.0, 0.0, 0.4613], ["N", 0.1667, 0.3333, 0.4613], ["N", 0.3333, 0.6667, 0.4613], ["N", 0.3333, 0.1667, 0.4613], ["N", 0.5, 0.5, 0.4613], ["N", 0.6667, 0.8333, 0.4613], ["N", 0.5, 0.0, 0.4613], ["N", 0.6667, 0.3333, 0.4613], ["N", 0.8333, 0.6667, 0.4613], ["N", 0.8333, 0.1667, 0.4613], ["Ga", 0.0, 0.5, 0.4249], ["Ga", 0.1667, 0.8333, 0.4249], ["Ga", 0.0, 0.0, 0.4249], ["Ga", 0.1667, 0.3333, 0.4249], ["Ga", 0.3333, 0.6667, 0.4249], ["Ga", 0.3333, 0.1667, 0.4249], ["Ga", 0.5, 0.5, 0.4249], ["Ga", 0.6667, 0.8333, 0.4249], ["Ga", 0.5, 0.0, 0.4249], ["Ga", 0.6667, 0.3333, 0.4249], ["Ga", 0.8333, 0.6667, 0.4249], ["Ga", 0.8333, 0.1667, 0.4249], ["N", 0.1667, 0.6667, 0.413], ["N", 0.3333, 1.0, 0.413], ["N", 0.1667, 0.1667, 0.413], ["N", 0.3333, 0.5, 0.413], ["N", 0.5, 0.8333, 0.413], ["N", 0.5, 0.3333, 0.413], ["N", 0.6667, 0.6667, 0.413], ["N", 0.8333, 1.0, 0.413], ["N", 0.6667, 0.1667, 0.413], ["N", 0.8333, 0.5, 0.413], ["N", 0.0, 0.8333, 0.413], ["N", 1.0, 0.3333, 0.413], ["Ga", 0.1667, 0.6667, 0.3767], ["Ga", 0.3333, 1.0, 0.3767], ["Ga", 0.1667, 0.1667, 0.3767], ["Ga", 0.3333, 0.5, 0.3767], ["Ga", 0.5, 0.8333, 0.3767], ["Ga", 0.5, 0.3333, 0.3767], ["Ga", 0.6667, 0.6667, 0.3767], ["Ga", 0.8333, 1.0, 0.3767], ["Ga", 0.6667, 0.1667, 0.3767], ["Ga", 0.8333, 0.5, 0.3767], ["Ga", 0.0, 0.8333, 0.3767], ["Ga", 1.0, 0.3333, 0.3767], ["N", 0.0, 0.5, 0.3648], ["N", 0.1667, 0.8333, 0.3648], ["N", 0.0, 0.0, 0.3648], ["N", 0.1667, 0.3333, 0.3648], ["N", 0.3333, 0.6667, 0.3648], ["N", 0.3333, 0.1667, 0.3648], ["N", 0.5, 0.5, 0.3648], ["N", 0.6667, 0.8333, 0.3648], ["N", 0.5, 0.0, 0.3648], ["N", 0.6667, 0.3333, 0.3648], ["N", 0.8333, 0.6667, 0.3648], ["N", 0.8333, 0.1667, 0.3648], ["Ga", 0.0, 0.5, 0.3284], ["Ga", 0.1667, 0.8333, 0.3284], ["Ga", 0.0, 0.0, 0.3284], ["Ga", 0.1667, 0.3333, 0.3284], ["Ga", 0.3333, 0.6667, 0.3284], ["Ga", 0.3333, 0.1667, 0.3284], ["Ga", 0.5, 0.5, 0.3284], ["Ga", 0.6667, 0.8333, 0.3284], ["Ga", 0.5, 0.0, 0.3284], ["Ga", 0.6667, 0.3333, 0.3284], ["Ga", 0.8333, 0.6667, 0.3284], ["Ga", 0.8333, 0.1667, 0.3284], ["N", 0.1667, 0.6667, 0.3165], ["N", 0.3333, 1.0, 0.3165], ["N", 0.1667, 0.1667, 0.3165], ["N", 0.3333, 0.5, 0.3165], ["N", 0.5, 0.8333, 0.3165], ["N", 0.5, 0.3333, 0.3165], ["N", 0.6667, 0.6667, 0.3165], ["N", 0.8333, 1.0, 0.3165], ["N", 0.6667, 0.1667, 0.3165], ["N", 0.8333, 0.5, 0.3165], ["N", 0.0, 0.8333, 0.3165], ["N", 1.0, 0.3333, 0.3165], ["H", 0.3333, 1.0, 0.2975], ["H", 0.1667, 0.1667, 0.2975], ["H", 0.3333, 0.5, 0.2975], ["H", 0.5, 0.8333, 0.2975], ["H", 0.6667, 0.6667, 0.2975], ["H", 0.6667, 0.1667, 0.2975], ["H", 0.8333, 0.5, 0.2975], ["H", 0.0, 0.8333, 0.2975], ["H", 1.0, 0.3333, 0.2975], ["Ga", 0.0197, 0.4999, 0.0025], ["Ga", 0.1637, 0.8248, 0.998], ["Ga", 0.0061, 0.0073, 0.9983], ["Ga", 0.1697, 0.3523, 0.0014], ["Ga", 0.318, 0.6506, 0.0031], ["Ga", 0.3335, 0.17, 0.0055], ["Ga", 0.4926, 0.4913, 0.9991], ["Ga", 0.6629, 0.8275, 0.9956], ["Ga", 0.4951, 0.0015, 0.9982], ["Ga", 0.6739, 0.3381, 0.9969], ["Ga", 0.8366, 0.6666, 0.0056], ["Ga", 0.8319, 0.164, 0.9964], ["N", 0.1676, 0.6715, 0.015], ["N", 0.3257, 0.9975, 0.0116], ["N", 0.1696, 0.1788, 0.0118], ["N", 0.3398, 0.501, 0.0149], ["N", 0.4937, 0.8279, 0.0094], ["N", 0.5065, 0.3326, 0.012], ["N", 0.6648, 0.6611, 0.0106], ["N", 0.8306, 0.9952, 0.0097], ["N", 0.6662, 0.167, 0.0102], ["N", 0.8447, 0.5014, 0.011], ["N", 0.0027, 0.8368, 0.0113], ["N", 0.9921, 0.323, 0.0132], ["Ga", 0.1668, 0.6678, 0.0499], ["Ga", 0.3326, 0.9979, 0.0482], ["Ga", 0.1656, 0.1685, 0.0485], ["Ga", 0.3341, 0.4998, 0.0498], ["Ga", 0.4998, 0.8331, 0.0469], ["Ga", 0.5027, 0.3347, 0.0484], ["Ga", 0.6644, 0.6667, 0.0479], ["Ga", 0.8323, 0.9997, 0.0465], ["Ga", 0.6674, 0.167, 0.0467], ["Ga", 0.8344, 0.4982, 0.0483], ["Ga", 0.0025, 0.8358, 0.0481], ["Ga", 0.9978, 0.3304, 0.0488], ["N", 0.0, 0.5, 0.0602], ["N", 0.1667, 0.8333, 0.0602], ["N", 0.0, 0.0, 0.0602], ["N", 0.1667, 0.3333, 0.0602], ["N", 0.3333, 0.6667, 0.0602], ["N", 0.3333, 0.1667, 0.0602], ["N", 0.5, 0.5, 0.0602], ["N", 0.6667, 0.8333, 0.0602], ["N", 0.5, 0.0, 0.0602], ["N", 0.6667, 0.3333, 0.0602], ["N", 0.8333, 0.6667, 0.0602], ["N", 0.8333, 0.1667, 0.0602], ["Ga", 0.0, 0.5, 0.0965], ["Ga", 0.1667, 0.8333, 0.0965], ["Ga", 0.0, 0.0, 0.0965], ["Ga", 0.1667, 0.3333, 0.0965], ["Ga", 0.3333, 0.6667, 0.0965], ["Ga", 0.3333, 0.1667, 0.0965], ["Ga", 0.5, 0.5, 0.0965], ["Ga", 0.6667, 0.8333, 0.0965], ["Ga", 0.5, 0.0, 0.0965], ["Ga", 0.6667, 0.3333, 0.0965], ["Ga", 0.8333, 0.6667, 0.0965], ["Ga", 0.8333, 0.1667, 0.0965], ["N", 0.1667, 0.6667, 0.1084], ["N", 0.3333, 1.0, 0.1084], ["N", 0.1667, 0.1667, 0.1084], ["N", 0.3333, 0.5, 0.1084], ["N", 0.5, 0.8333, 0.1084], ["N", 0.5, 0.3333, 0.1084], ["N", 0.6667, 0.6667, 0.1084], ["N", 0.8333, 1.0, 0.1084], ["N", 0.6667, 0.1667, 0.1084], ["N", 0.8333, 0.5, 0.1084], ["N", 0.0, 0.8333, 0.1084], ["N", 1.0, 0.3333, 0.1084], ["Ga", 0.1667, 0.6667, 0.1448], ["Ga", 0.3333, 1.0, 0.1448], ["Ga", 0.1667, 0.1667, 0.1448], ["Ga", 0.3333, 0.5, 0.1448], ["Ga", 0.5, 0.8333, 0.1448], ["Ga", 0.5, 0.3333, 0.1448], ["Ga", 0.6667, 0.6667, 0.1448], ["Ga", 0.8333, 1.0, 0.1448], ["Ga", 0.6667, 0.1667, 0.1448], ["Ga", 0.8333, 0.5, 0.1448], ["Ga", 0.0, 0.8333, 0.1448], ["Ga", 1.0, 0.3333, 0.1448], ["N", 0.0, 0.5, 0.1567], ["N", 0.1667, 0.8333, 0.1567], ["N", 0.0, 0.0, 0.1567], ["N", 0.1667, 0.3333, 0.1567], ["N", 0.3333, 0.6667, 0.1567], ["N", 0.3333, 0.1667, 0.1567], ["N", 0.5, 0.5, 0.1567], ["N", 0.6667, 0.8333, 0.1567], ["N", 0.5, 0.0, 0.1567], ["N", 0.6667, 0.3333, 0.1567], ["N", 0.8333, 0.6667, 0.1567], ["N", 0.8333, 0.1667, 0.1567], ["Ga", 0.0, 0.5, 0.1931], ["Ga", 0.1667, 0.8333, 0.1931], ["Ga", 0.0, 0.0, 0.1931], ["Ga", 0.1667, 0.3333, 0.1931], ["Ga", 0.3333, 0.6667, 0.1931], ["Ga", 0.3333, 0.1667, 0.1931], ["Ga", 0.5, 0.5, 0.1931], ["Ga", 0.6667, 0.8333, 0.1931], ["Ga", 0.5, 0.0, 0.1931], ["Ga", 0.6667, 0.3333, 0.1931], ["Ga", 0.8333, 0.6667, 0.1931], ["Ga", 0.8333, 0.1667, 0.1931], ["N", 0.1667, 0.6667, 0.205], ["N", 0.3333, 1.0, 0.205], ["N", 0.1667, 0.1667, 0.205], ["N", 0.3333, 0.5, 0.205], ["N", 0.5, 0.8333, 0.205], ["N", 0.5, 0.3333, 0.205], ["N", 0.6667, 0.6667, 0.205], ["N", 0.8333, 1.0, 0.205], ["N", 0.6667, 0.1667, 0.205], ["N", 0.8333, 0.5, 0.205], ["N", 0.0, 0.8333, 0.205], ["N", 1.0, 0.3333, 0.205], ["H", 0.3333, 1.0, 0.2239], ["H", 0.1667, 0.1667, 0.2239], ["H", 0.3333, 0.5, 0.2239], ["H", 0.5, 0.8333, 0.2239], ["H", 0.6667, 0.6667, 0.2239], ["H", 0.6667, 0.1667, 0.2239], ["H", 0.8333, 0.5, 0.2239], ["H", 0.0, 0.8333, 0.2239], ["H", 1.0, 0.3333, 0.2239], ["Ba", 0.5179, 0.0151, 0.7491], ["Ti", 0.3361, 0.9101, 0.8832], ["O", 0.3076, 0.3353, 0.8501], ["Ba", 0.7448, 0.8052, 0.6525], ["O", 0.3672, 0.7908, 0.8657], ["O", 0.1621, 0.7496, 0.6616], ["O", 0.4324, 0.213, 0.7631], ["O", 0.4302, 0.4462, 0.9678], ["O", 0.4344, 0.0334, 0.7014], ["O", 0.264, 0.9678, 0.6029], ["Ba", 0.2695, 0.723, 0.821], ["Ba", 0.3316, 0.8138, 0.5775], ["O", 0.4587, 0.3788, 0.6147], ["O", 0.0301, 0.6972, 0.812], ["Ba", 0.7303, 0.4637, 0.7046], ["O", 0.7761, 0.9355, 0.8077], ["Ba", 0.8179, 0.7434, 0.8203], ["Ba", 0.2131, 0.4024, 0.5881], ["O", 0.504, 0.0461, 0.5559], ["O", 0.8155, 0.0281, 0.6864], ["O", 0.8202, 0.2944, 0.5463], ["O", 0.4324, 0.439, 0.5552], ["Ba", 0.2579, 0.0202, 0.7884], ["O", 0.3705, 0.6385, 0.6022], ["Ba", 0.395, 0.7768, 0.6405], ["Ba", 0.2914, 0.1422, 0.7183], ["O", 0.4336, 0.9304, 0.7976], ["O", 0.8782, 0.5375, 0.8955], ["O", 0.8768, 0.3518, 0.6819], ["Ba", 0.0018, 0.8758, 0.5843], ["O", 0.8027, 0.6414, 0.558], ["O", 0.1056, 0.1119, 0.9095], ["Ba", 0.6579, 0.0885, 0.8196], ["O", 0.0007, 0.0437, 0.7279], ["O", 0.7094, 0.9141, 0.7385], ["Ba", 0.4032, 0.4082, 0.6637], ["O", 0.1229, 0.3609, 0.749], ["O", 0.3475, 0.535, 0.8063], ["Ba", 0.9313, 0.1311, 0.7718], ["O", 0.9111, 0.7684, 0.9255], ["Ba", 0.2405, 0.3426, 0.9348], ["O", 0.9716, 0.9555, 0.6282], ["Ba", 0.0407, 0.2861, 0.7047], ["O", 0.1692, 0.2293, 0.8015], ["Ba", 0.5676, 0.7694, 0.7802], ["Ba", 0.3998, 0.7648, 0.944], ["Ba", 0.5214, 0.3331, 0.8656], ["O", 0.6871, 0.6289, 0.7804], ["O", 0.3602, 0.712, 0.7431], ["Ba", 0.515, 0.6636, 0.7145], ["O", 0.4602, 0.4586, 0.9061], ["O", 0.4367, 0.9622, 0.9119], ["Ba", 0.8778, 0.9877, 0.9353], ["O", 0.9991, 0.3762, 0.6118], ["O", 0.0613, 0.0361, 0.9664], ["Ba", 0.3561, 0.4027, 0.7636], ["O", 0.0525, 0.0768, 0.5564], ["O", 0.6477, 0.8011, 0.9622], ["O", 0.6206, 0.3558, 0.6565], ["O", 0.1676, 0.2151, 0.671], ["Ba", 0.2378, 0.7895, 0.708], ["Ba", 0.0054, 0.5387, 0.9387], ["Ba", 0.6429, 0.5636, 0.9384], ["Ti", 0.9474, 0.7253, 0.895], ["Ba", 0.6449, 0.1274, 0.6704], ["O", 0.1867, 0.8953, 0.7476], ["O", 0.6539, 0.2886, 0.6013], ["Ba", 0.6461, 0.1748, 0.9379], ["O", 0.767, 0.5772, 0.6185], ["Ba", 0.3149, 0.5393, 0.8787], ["O", 0.691, 0.3536, 0.8321], ["Ba", 0.1915, 0.9874, 0.6467], ["O", 0.1098, 0.4222, 0.838], ["Ba", 0.9173, 0.7674, 0.7516], ["O", 0.7345, 0.1815, 0.7781], ["O", 0.3605, 0.0616, 0.8663], ["Ba", 0.6883, 0.3894, 0.7795], ["O", 0.4689, 0.0085, 0.9653], ["Ba", 0.5973, 0.637, 0.585], ["O", 0.1509, 0.7652, 0.9661], ["O", 0.6574, 0.8576, 0.559], ["Ba", 0.1138, 0.5704, 0.7621], ["Ba", 0.8909, 0.4885, 0.5797], ["O", 0.8444, 0.1794, 0.9627], ["O", 0.8884, 0.7845, 0.8695], ["Ba", 0.1208, 0.0632, 0.8663], ["Ba", 0.9605, 0.5215, 0.6468], ["O", 0.7972, 0.7628, 0.7043], ["Ti", 0.6267, 0.3977, 0.6235], ["O", 0.1467, 0.8277, 0.8937], ["Ba", 0.408, 0.1921, 0.5786], ["O", 0.1698, 0.4983, 0.5437], ["O", 0.4679, 0.4131, 0.7128], ["O", 0.665, 0.9778, 0.6322], ["O", 0.168, 0.5005, 0.9791], ["Ba", 0.7172, 0.0856, 0.5866], ["Ba", 0.9283, 0.5008, 0.8454], ["Ti", 0.2292, 0.3741, 0.823], ["O", 0.2114, 0.5477, 0.9202], ["O", 0.888, 0.5387, 0.7423], ["O", 0.1178, 0.7609, 0.5547], ["Ba", 0.2026, 0.9723, 0.9368], ["Ba", 0.9611, 0.1659, 0.6422], ["O", 0.6993, 0.3847, 0.9641], ["Ti", 0.8324, 0.9393, 0.7135], ["O", 0.4806, 0.6674, 0.6694]]}, "definitions": "The barrier for holes is the channel's valence edge less the insulator's, and that for electrons is the insulator's conduction edge less the channel's. By our own rule, the glass's valence edge passes over one filled level for every 20 anions, which in oxides usually puts it 0.2 to 0.7 eV under the highest, and with nitrogen can put it further. Its conduction edge passes over up to as many empty levels that are spread over fewer than ten atoms.", "run_times": ["r²SCAN and HSE06 on the channel's crystal (4 atoms): 11 s on 16 vCPUs (Intel Xeon).", "melt, quench and vibrations of the glass with PET-MAD, 6 runs (90 atoms): 730 to 1,107 s each on 4 vCPUs (AMD EPYC, Intel Xeon).", "r²SCAN relaxation of the glass in the DFT code, 6 runs (90 atoms): 217 to 2,051 s each on 16 vCPUs (Intel Xeon).", "levels of the glass in the DFT code, once with HSE06 and twice with dielectric-dependent PBE0, 6 runs (90 atoms): 488 to 1,690 s each on 16 vCPUs (Intel Xeon).", "melt and quench of the insulator on the channel with PET-MAD, 10 runs (274 atoms): 467 to 1,248 s each on 16 vCPUs (AMD EPYC, Intel Xeon).", "r²SCAN relaxation of the stack in the DFT code, 10 runs (364 atoms): 700 to 2,162 s each on 16 vCPUs (Intel Xeon)."]}